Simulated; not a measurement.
{"formula": "K2Zn3O4", "space_group": "C2/c", "property": "band gap under pressure", "method": {"name": "r²SCAN, from cells of slightly less and more volume with the shape and atoms relaxed, at 0 K", "program": "dft", "known_error": "In our tests of r²SCAN on nine mostly stiff crystals without moments, the gap's dE/d ln V was on average 1.0 eV from the measured one and its dE/dP 7 meV per GPa, though a soft crystal's error per GPa can be many times that."}, "notes": ["The remaining notes are on the crystal's structure and ground state.", "The gap of an oxide of Zn, Cd, In or tetravalent Sn in r²SCAN is often half the real one."], "structure": {"cell": {"a": 14.745, "b": 6.359, "c": 5.707, "beta": 102.75}, "sites": [["K", "8f", 0.1185, 0.1218, 0.4875], ["Zn", "4e", 0, 0.5188, 0.25], ["Zn", "8f", 0.1914, 0.3829, 0.0853], ["O", "8f", 0.0584, 0.3221, 0.0436], ["O", "8f", 0.2363, 0.376, 0.7833]], "relaxed_in": "r²SCAN", "starting_structure": "a calculated one from the Materials Project"}, "values": {"gap_slope_with_pressure_meV_per_GPa": 49.1, "gap_slope_with_log_volume_eV": -2.91, "least_direct_gap_slope_with_log_volume_eV": -2.91, "hydrostatic_bulk_modulus_GPa": 59.3}, "ground_state": {"method": "r²SCAN", "program": "dft", "energy_above_hull_meV_per_atom": 0, "band_gap_eV": 1.99, "magnetic_order": "none"}, "notes_on_the_results": {"notes": ["With 2% less and more volume (steps of 0.02 in ln V), and the shape and atoms relaxed, the pressure changes by +1.27 and −1.10 GPa, which is a bulk modulus of 59.3 GPa. Each 1% of volume changes a by 0.44%, b by 0.36% and c by 0.18%, and the angles too.", "The r²SCAN gap changes by +59 meV when squeezed and by −58 meV when stretched, so dE/d ln V is −2.91 eV and dE/dP is 49.1 meV per GPa.", "The gap stays direct, so the least direct gap has nearly the same slope."]}, "run_times": {"this_property": ["r²SCAN relaxation in a fixed cell, 9 runs (18 atoms, 160 k-points): from 13 s (1 step) to 28 s (5 steps) on 16 vCPUs (AMD EPYC), summing to 2.9 min.", "r²SCAN single point with band energies, 3 runs (18 atoms, 48 k-points, bands at 58 k-points): 10 to 13 s each on 16 vCPUs (AMD EPYC), summing to 34 s.", "Together these used 56 vCPU-minutes."]}}